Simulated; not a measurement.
{"formula": "RbNaMg2As2", "space_group": "P4mm", "property": "Bader charges", "method": {"name": "r²SCAN+rVV10, with Bader's analysis of the density", "program": "our DFT code", "known_error": "In our tests on over 100 crystals, our DFT code's and VASP's mean charges of an element differed by 0.01 e in the median, and by about 0.3 e at most, in perchlorates, where our DFT code's match a calculation with all the electrons."}, "notes": ["Sites are numbered by element in the order of the structure's list, and are given only where an element's atoms differ by 0.05 e or more.", "A Bader charge is not an oxidation state: in a salt it's usually smaller, and in an alloy it also counts how the atoms share the space.", "Our own script averages the atoms' charges, and gives any maximum of the density on a bond between two like atoms of a non-metal or metalloid to those atoms.", "The remaining notes are on the crystal's structure and ground state.", "The gap in r²SCAN+rVV10 is typically 20 to 30% too narrow, by our tests."], "values": {"mean_charges_e": {"Rb": 0.72, "Na": 0.83, "Mg": 1.58, "As": -2.35}, "charges_of_unlike_sites_e": {"As1": -2.39, "As2": -2.32}, "mean_basin_volumes_Å3": {"Rb": 30.2, "Na": 12.4, "Mg": 6.8, "As": 51.1}}, "structure": {"cell": {"a": 4.47, "c": 7.922}, "sites": [["Rb", "1a", 0, 0, 0], ["Na", "1b", 0.5, 0.5, 0.3125], ["Mg", "2c", 0.5, 0, 0.6262], ["As", "1a", 0, 0, 0.4315], ["As", "1b", 0.5, 0.5, 0.8108]], "relaxed_in": "r²SCAN+rVV10", "starting_structure": "a calculated one from the Open Quantum Materials Database"}, "ground_state": {"method": "r²SCAN+rVV10", "program": "our DFT code", "energy_above_hull_meV_per_atom": 32, "magnetic_order": "none"}, "run_times": {"this_property": ["Our DFT code, r²SCAN+rVV10 single point with Bader charges (6 atoms, 294 k-points): 22 s on 4 vCPUs (Intel Xeon)."]}}